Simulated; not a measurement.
{"series": "Capture at the (0/-1) level of O_N in wurtzite GaN, alone and with a neighbouring defect", "what_changes": "the neighbour", "about": "These values are gathered from the members' own records, and the series may have further members that aren't given here. A pair of members is compared in the methods that have both. The methods disagree on it if two put it in opposite orders, each by more than any stated margin, and it's otherwise too close to tell if one is within that margin. Signs are counted likewise. A percentage is null where the mean size is within the margin. Agreement between methods doesn't show that they're right.", "quantities": [{"quantity": "the level above the valence band, in eV", "methods_and_checks": ["DFT, in supercells of 120 to 224 sites, with the screened hybrid HSE06, r²SCAN with 1/ε∞ of exact exchange (DD-r²SCAN), the middle-range hybrid HISS and plain r²SCAN. Each has its own band edges and its own curves, along the line between the two charges' minima. A small v is a vacancy. HSE06's levels passed their lab check, missing 55 measured ones, mostly in Si, Ge and GaN, by 0.13 eV on average (10% of the gap), while HISS's and r²SCAN's failed it. HSE06's differences within a host missed by 0.14 eV, nearly their own mean size, its only three in oxides were about 0.4 eV too shallow, and no gate oxide or silicon nitride was checked."], "members": [{"member": "O_N–v_Ga", "note": "Its own record has further notes.", "HSE06": 1.43, "DD-r²SCAN": 1.73, "HISS": 1.87}, {"member": "Li_Ga–O_N", "HSE06": 0.72, "DD-r²SCAN": 1.01, "HISS": 1.14, "r²SCAN": 0.29}]}, {"quantity": "the mean of the two charges' relaxation energies, in eV", "methods_and_checks": ["DFT, in supercells of 120 to 224 sites, with the screened hybrid HSE06, r²SCAN with 1/ε∞ of exact exchange (DD-r²SCAN), the middle-range hybrid HISS and plain r²SCAN. Each has its own band edges and its own curves, along the line between the two charges' minima. A small v is a vacancy. These missed their lab check: 20 in HSE06, mostly in GaN, were too large by 0.17 eV on average (53% of their mean), as an offset and not a factor, though changes within a host were good to 28%."], "members": [{"member": "O_N–v_Ga", "note": "Its own record has further notes.", "HSE06": 0.53, "DD-r²SCAN": 0.61, "HISS": 0.72, "r²SCAN": 0.36}, {"member": "Li_Ga–O_N", "note": "HSE06's, DD-r²SCAN's and r²SCAN's rest on an extended curve.", "HSE06": 0.72, "DD-r²SCAN": 0.78, "HISS": 0.9, "r²SCAN": 0.4}], "agreement": {"margin": 0.03, "all methods": {"on_each_member's_sign": {"agree": 2, "disagree": 0}, "on_each_pair's_order": {"agree": 1, "disagree": 0}}, "DD-r²SCAN against HSE06": {"on_each_member's_sign": {"agree": 2, "disagree": 0}, "on_each_pair's_order": {"agree": 1, "disagree": 0}, "mean_difference": 0.07, "mean_absolute_difference_as_percent_of_the_mean_size": 11.2, "mean_absolute_difference_in_changes_between_members_as_percent_of_their_mean_size": 10.5}, "HISS against HSE06": {"on_each_member's_sign": {"agree": 2, "disagree": 0}, "on_each_pair's_order": {"agree": 1, "disagree": 0}, "mean_difference": 0.185, "mean_absolute_difference_as_percent_of_the_mean_size": 29.6, "mean_absolute_difference_in_changes_between_members_as_percent_of_their_mean_size": 5.3}, "r²SCAN against HSE06": {"on_each_member's_sign": {"agree": 2, "disagree": 0}, "on_each_pair's_order": {"agree": 1, "disagree": 0}, "mean_difference": -0.245, "mean_absolute_difference_as_percent_of_the_mean_size": 39.2, "mean_absolute_difference_in_changes_between_members_as_percent_of_their_mean_size": 78.9}}}, {"quantity": "the classical barrier to capturing an electron, in eV, where the level is in the gap and the curves give one under 2.5", "methods_and_checks": ["DFT, in supercells of 120 to 224 sites, with the screened hybrid HSE06, r²SCAN with 1/ε∞ of exact exchange (DD-r²SCAN), the middle-range hybrid HISS and plain r²SCAN. Each has its own band edges and its own curves, along the line between the two charges' minima. A small v is a vacancy. These missed their lab check: half of 16 in HSE06 were 0.12 to 2.3 eV where the measured activation energy is under 0.09, so a high one doesn't show that the real capture is slow."], "members": [{"member": "O_N–v_Ga", "note": "Its own record has further notes. HSE06's is 0.6 to 1.2, by where the extension begins. DD-r²SCAN's, HISS's and r²SCAN's rest on an extended curve. In HSE06 the range of the electron's barrier includes an extension from a point at which two orbitals seem to mix, which tends to be too high."}, {"member": "Li_Ga–O_N"}]}, {"quantity": "the classical barrier to capturing a hole, in eV, where the level is in the gap and the curves give one under 2.5", "methods_and_checks": ["DFT, in supercells of 120 to 224 sites, with the screened hybrid HSE06, r²SCAN with 1/ε∞ of exact exchange (DD-r²SCAN), the middle-range hybrid HISS and plain r²SCAN. Each has its own band edges and its own curves, along the line between the two charges' minima. A small v is a vacancy. These missed their lab check: half of 16 in HSE06 were 0.12 to 2.3 eV where the measured activation energy is under 0.09, so a high one doesn't show that the real capture is slow."], "members": [{"member": "O_N–v_Ga", "note": "Its own record has further notes. HSE06's is 0.7 to 1.1, by where the extension begins. HISS's rests on an extended curve. In HSE06 the carrier moves to other atoms on the way to the valence band, and the curves follow it."}, {"member": "Li_Ga–O_N", "note": "HSE06's, DD-r²SCAN's, HISS's and r²SCAN's rest on an extended curve.", "HSE06": 0.01, "DD-r²SCAN": 0.05, "HISS": 0.04, "r²SCAN": 0.0}]}]}